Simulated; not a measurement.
{"formula": "Mg(AsF6)2", "space_group": "P-1", "property": "spin–orbit splittings at the band edges", "method": {"name": "r²SCAN with spin–orbit coupling", "program": "dft", "known_error": "In our tests on 11 semiconductors with no atom heavier than tellurium, r²SCAN's split-off energies were typically 5% under the measured ones (in Carrier and Wei, arXiv:cond-mat/0403409), while its gaps are usually too narrow, and its spin splittings have had only one test against measurement (Sakano et al., arXiv:1205.3005)."}, "notes": ["The bands, and so the gap, were made self-consistent with spin–orbit coupling, with no atom moved.", "The crystal has an inversion, which with time reversal keeps every level twofold, so no band's spins are split.", "Coordinates of k are in the reciprocal axes of the conventional cell.", "The remaining notes are on the crystal's structure and ground state.", "The gap of a halide in r²SCAN+rVV10 is typically 25 to 35% too narrow, by our tests."], "structure": {"cell": {"a": 4.818, "b": 5.165, "c": 8.346, "alpha": 74.37, "beta": 89.49, "gamma": 62.41}, "sites": [["Mg", "1a", 0, 0, 0], ["As", "2i", 0.2638, 0.5054, 0.7395], ["F", "2i", 0.0197, 0.2743, 0.427], ["F", "2i", 0.0168, 0.7229, 0.8689], ["F", "2i", 0.0825, 0.2668, 0.8056], ["F", "2i", 0.4407, 0.7292, 0.7091], ["F", "2i", 0.4651, 0.7361, 0.0679], ["F", "2i", 0.4865, 0.7393, 0.3595]], "relaxed_in": "r²SCAN+rVV10", "starting_structure": "a guess, made by putting other elements into another crystal's structure, and relaxing or resizing it with learned potentials"}, "values": {"r²SCAN_gap_without_the_coupling_eV": 6.13, "r²SCAN_gap_with_the_coupling_eV": 6.13, "valence_top_at": "near k = (−0.04, 0.08, 0.48)", "conduction_bottom_at": "Γ", "valence_spin_splitting_meV": 0, "valence_spin_splitting_coefficient_α_eV_Å": 0, "conduction_spin_splitting_meV": 0, "conduction_spin_splitting_coefficient_α_eV_Å": 0}, "ground_state": {"method": "r²SCAN+rVV10", "program": "dft", "energy_above_hull_meV_per_atom": 0, "magnetic_order": "none"}, "notes_on_the_results": {"notes": ["Without the coupling, neither edge is a threefold level that lies clear of the other bands, so no split-off energy is given."]}, "run_times": {"this_property": ["r²SCAN single point (15 atoms, 60 k-points): 10 s on 4 vCPUs (AMD EPYC).", "r²SCAN single point (15 atoms, 224 k-points): 8 s on 16 vCPUs (AMD EPYC).", "r²SCAN single point with band energies (15 atoms, 60 k-points, bands at 193 k-points): 15 s on 16 vCPUs (AMD EPYC).", "r²SCAN single point with band energies (15 atoms, 60 k-points, bands at 22 k-points): 10 s on 4 vCPUs (AMD EPYC).", "r²SCAN+SOC single point with band energies (15 atoms, 60 k-points, with a search for the band edges over many further k-points): 16 s on 16 vCPUs (AMD EPYC).", "Together these used 12 vCPU-minutes."]}}